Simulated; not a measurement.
{"formula": "CuZnF5", "space_group": "P2_1/c", "property": "band gap and magnetic moments under pressure", "method": {"name": "r²SCAN, from cells of slightly less and more volume with the shape and atoms relaxed, at 0 K", "program": "dft", "known_error": "In our tests of r²SCAN on nine mostly stiff crystals without moments, the gap's dE/d ln V was on average 1.0 eV from the measured one and its dE/dP 7 meV per GPa, though a soft crystal's error per GPa can be many times that, and those tests say nothing of a magnet's slopes."}, "notes": ["The remaining notes are on the crystal's structure and ground state.", "r²SCAN can choose the wrong magnetic order, or give one to a crystal that really has none."], "caution": "Some of these results are doubtful; see the notes after them.", "values": {"gap_slope_with_pressure_meV_per_GPa": null, "gap_slope_with_log_volume_eV": null, "least_direct_gap_slope_with_log_volume_eV": null, "log_moment_slope_with_log_volume": -0.25, "hydrostatic_bulk_modulus_GPa": 48.7}, "structure": {"cell": {"a": 5.01, "b": 9.583, "c": 7.162, "beta": 110.31}, "sites": [["Cu", "4e", 0.089, 0.2446, 0.4035], ["Zn", "4e", 0.4827, 0.0088, 0.7409], ["F", "4e", 0.1327, 0.5873, 0.2008], ["F", "4e", 0.1133, 0.1935, 0.6612], ["F", "4e", 0.2391, 0.6491, 0.6446], ["F", "4e", 0.3327, 0.1044, 0.01], ["F", "4e", 0.4032, 0.1187, 0.4522]], "relaxed_in": "r²SCAN", "starting_structure": "a calculated one from the Materials Project"}, "ground_state": {"method": "r²SCAN", "program": "dft", "energy_above_hull_meV_per_atom": 42, "band_gap_eV": 1.45, "magnetic_order": "antiferromagnetic"}, "notes_on_the_results": {"notes": ["With 2% less and more volume (steps of 0.02 in ln V), and the shape and atoms relaxed, in the same magnetic order, the pressure changes by +1.11 and −0.84 GPa, which is a bulk modulus of 48.7 GPa. Each 1% of volume changes a by 0.73%, b by 0.08% and c by 0.30%, and the angles too.", "The r²SCAN gap changes by +5 meV when squeezed and by +49 meV when stretched. Those make no single slope. The squeezed side alone gives a dE/d ln V of −0.25 eV and the stretched side 2.43, and neither counts as a result.", "The least direct gap changes by +5 meV when squeezed and by +52 meV when stretched. Those make no single slope. The squeezed side alone gives a dE/d ln V of −0.24 eV and the stretched side 2.59, and neither counts as a result.", "The integral of the spin density's size, which is 0.27 μB per atom, changes by +0.39% when squeezed and by −0.60% when stretched, so d ln m/d ln V is −0.25.", "The remaining notes are on the crystal's structure and ground state.", "Without a U, the gap in r²SCAN of a compound with moments on an open d shell can be several times too narrow."]}, "run_times": {"this_property": ["r²SCAN relaxation in a fixed cell, 9 runs (28 atoms, 144 k-points, spin-polarised): from 44 s (1 step) to 2.7 min (6 steps) on 16 vCPUs (AMD EPYC), summing to 18 min.", "r²SCAN single point with band energies, 3 runs (28 atoms, 144 k-points, spin-polarised): from 38 s (bands at 50 k-points) to 58 s (bands at 51 k-points) on 16 vCPUs (AMD EPYC), summing to 2.3 min.", "Together these used 5.5 vCPU-hours."]}}